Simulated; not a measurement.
{"material": "In₀.₁₂₅Al₀.₈₇₅N/GaN on AlN(0001)", "family": "junctions of wurtzite nitrides and oxides", "design": {"substrate": "AlN", "face": "0001", "first": "In0.125Al0.875N", "second": "GaN"}, "junction": "In₀.₁₂₅Al₀.₈₇₅N/GaN on AlN(0001)", "substrate": "AlN", "face": "0001", "method": "VASP. Each layer is strained to the substrate's lattice and relaxed in r²SCAN+rVV10. Its band edges are HSE06's, plus the shift that spin–orbit coupling gives the valence edge in r²SCAN. A superlattice of the two, relaxed in r²SCAN, lines them up. An alloy's conduction edge is the centre of its lowest unfolded valley.", "check_against_measurements": {"summary": "Against ten measured wurtzite junctions, all with GaN or ZnO as one side, changes in the barrier for holes were worse than predicting none. That comes from ScAlN on GaN, which missed a second-hand value (Jin et al., 2020, as quoted by Lonergan et al., 2026) by 0.79 eV. Our DFT code gives the same barrier within 0.01, and the cause is unchecked. Scandium was left out of these rules after that was seen. The other nine missed by 0.07 on average, where their measured barriers average only 0.11 and none is over 0.25, so they miss the bar too. Of four barriers for electrons, two came out at about half the measured value, and one at over twice it. Larger barriers are unchecked, and the gaps weren't scored.", "properties": {"barrier for electrons": {"bar": "missed, with only four measured junctions against the six needed, which were 0.18 eV off on barriers that average 0.33", "least_change_taken_as_resolved": "0.35 eV"}, "barrier for holes": {"bar": "missed, with an error in a change of 0.25 eV, or 0.09 without one junction with scandium, where predicting no change has 0.17 and the bar is half of that", "least_change_taken_as_resolved": "0.35 eV"}}, "failed": {"barrier for holes, counting one junction with scandium, which was then left out of the family": "an error in a change of 0.25 eV, against a bar of 0.09 and 0.17 for predicting no change"}}, "limits": "The atoms are at rest and the interfaces abrupt. Each layer is taken as coherent and uniform, whether or not it could be grown so. This method's gaps are mostly too small, by up to about 0.3 eV in cubic III–V compounds, 0.5 in cubic II–VI ones and 0.9 in ZnO, so it can close a narrow gap that is really open. On this polar face the layers' polarisation gives them fields. The barriers are the steps at the interfaces, without those. An alloy's small cell can split its top valence bands without any strain, which lifts its valence edge. The small cell also mixes the valleys, so the conduction edge can lie 0.3 eV above the cell's lowest level, and is then uncertain by about 0.1. The line-up is the mean over two cuts of the alloy's cell, of which the first is shown.", "definition": "A barrier is the step in energy that a carrier meets in passing from the first layer into the second, as the mean of the superlattice's two interfaces. For electrons it is the second layer's conduction edge less the first's, and for holes the first layer's valence edge less the second's.", "barriers_eV": {"HSE06": {"electrons": -0.58, "holes": -0.557}, "HSE06 with spin–orbit coupling": {"electrons": -0.58, "holes": -0.557}}, "alignment_as_calculated": "of type I, with both carriers in the second layer", "fields_along_0001_in_the_superlattices_layers_MV_per_cm": [3.6, -2.6], "first_layer": {"material": "In0.125Al0.875N", "cell": "one special quasirandom structure of 32 atoms", "unstrained_a_by_Vegards_law_A": 3.157, "mean_strain_in_plane_percent": -1.74, "strain_along_growth_axis_percent": 1.14, "mean_tensile_stress_in_plane_GPa": -8.2, "mean_bond_lengths_A": {"Al–N": 1.885, "In–N": 2.076}, "band_gap_eV": {"HSE06": 4.462, "HSE06 with spin–orbit coupling": 4.462}, "HSE06_valleys_above_conduction_edge_eV": {"Γ": [0.0], "U": [1.21, 1.26, 1.21], "K": [1.4], "M": [2.06, 2.16, 2.06]}, "r2SCAN_splitting_of_top_two_valence_bands_by_strain_and_the_cells_low_symmetry_eV": 0.077, "structure_before_relaxing": {"cell_A": [[6.204, 0.0, 0.0], [-3.102, 5.373, 0.0], [0.0, 0.0, 10.233]], "symbols": ["In", "N", "Al", "N", "Al", "N", "Al", "N", "Al", "N", "In", "N", "Al", "N", "Al", "N", "Al", "N", "Al", "N", "Al", "N", "Al", "N", "Al", "N", "Al", "N", "Al", "N", "Al", "N"], "positions_A": [[-0.0, 1.791, 1.279], [-0.0, 1.791, 3.198], [1.551, 0.895, 3.838], [1.551, 0.895, 0.64], [-0.0, 1.791, 6.396], [-0.0, 1.791, 8.315], [1.551, 0.895, 8.954], [1.551, 0.895, 5.756], [-1.551, 4.477, 1.279], [-1.551, 4.477, 3.198], [-0.0, 3.582, 3.838], [-0.0, 3.582, 0.64], [-1.551, 4.477, 6.396], [-1.551, 4.477, 8.315], [-0.0, 3.582, 8.954], [-0.0, 3.582, 5.756], [3.102, 1.791, 1.279], [3.102, 1.791, 3.198], [4.653, 0.895, 3.838], [4.653, 0.895, 0.64], [3.102, 1.791, 6.396], [3.102, 1.791, 8.315], [4.653, 0.895, 8.954], [4.653, 0.895, 5.756], [1.551, 4.477, 1.279], [1.551, 4.477, 3.198], [3.102, 3.582, 3.838], [3.102, 3.582, 0.64], [1.551, 4.477, 6.396], [1.551, 4.477, 8.315], [3.102, 3.582, 8.954], [3.102, 3.582, 5.756]]}, "structure_after_relaxing": {"cell_A": [[6.204, 0.0, 0.0], [-3.102, 5.373, 0.0], [0.0, 0.0, 10.241]], "symbols": ["In", "N", "Al", "N", "Al", "N", "Al", "N", "Al", "N", "In", "N", "Al", "N", "Al", "N", "Al", "N", "Al", "N", "Al", "N", "Al", "N", "Al", "N", "Al", "N", "Al", "N", "Al", "N"], "positions_A": [[-0.0, 1.782, 1.286], [-0.0, 1.664, 3.379], [1.564, 0.88, 3.88], [1.681, 0.839, 0.543], [0.0, 1.753, 6.446], [-0.0, 1.773, 8.353], [1.572, 0.89, 8.92], [1.561, 0.873, 5.794], [-1.556, 4.494, 1.21], [-1.668, 4.561, 3.104], [0.0, 3.639, 3.927], [0.0, 3.721, 0.556], [-1.578, 4.474, 6.457], [-1.576, 4.475, 8.335], [0.0, 3.596, 8.904], [0.0, 3.576, 6.029], [3.102, 1.781, 1.258], [3.102, 1.789, 3.208], [4.64, 0.88, 3.88], [4.523, 0.839, 0.543], [3.102, 1.793, 6.39], [3.102, 1.802, 8.282], [4.632, 0.89, 8.92], [4.643, 0.873, 5.794], [1.556, 4.494, 1.21], [1.668, 4.561, 3.104], [3.102, 3.6, 3.799], [3.102, 3.569, 0.624], [1.578, 4.474, 6.457], [1.576, 4.475, 8.335], [3.102, 3.57, 8.959], [3.102, 3.583, 5.736]]}}, "second_layer": {"material": "GaN", "cell": "four atoms", "unstrained_a_by_Vegards_law_A": 3.182, "mean_strain_in_plane_percent": -2.51, "strain_along_growth_axis_percent": 1.23, "mean_tensile_stress_in_plane_GPa": -12.4, "mean_bond_lengths_A": {"Ga–N": 1.922}, "band_gap_eV": {"HSE06": 3.326, "HSE06 with spin–orbit coupling": 3.325}, "HSE06_valleys_above_conduction_edge_eV": {"Γ": [0.0], "U": [1.97, 1.97, 1.97], "K": [2.61], "M": [3.36, 3.36, 3.36]}, "r2SCAN_splitting_of_top_two_valence_bands_eV": 0.005, "structure_before_relaxing": {"cell_A": [[3.102, 0.0, 0.0], [-1.551, 2.686, 0.0], [0.0, 0.0, 5.261]], "symbols": ["Ga", "N", "Ga", "N"], "positions_A": [[-0.0, 1.791, 1.315], [-0.0, 1.791, 3.288], [1.551, 0.895, 3.946], [1.551, 0.895, 0.658]]}, "structure_after_relaxing": {"cell_A": [[3.102, 0.0, 0.0], [-1.551, 2.686, 0.0], [0.0, 0.0, 5.245]], "symbols": ["Ga", "N", "Ga", "N"], "positions_A": [[0.0, 1.791, 1.324], [-0.0, 1.791, 3.265], [1.551, 0.895, 3.947], [1.551, 0.895, 0.643]]}}, "superlattice_before_relaxing": {"cell_A": [[6.204, 0.0, 0.0], [-3.102, 5.373, 0.0], [0.0, 0.0, 31.096]], "symbols": ["In", "N", "Al", "N", "Al", "N", "Al", "N", "Al", "N", "In", "N", "Al", "N", "Al", "N", "Al", "N", "Al", "N", "Al", "N", "Al", "N", "Al", "N", "Al", "N", "Al", "N", "Al", "N", "In", "N", "Al", "N", "Al", "N", "In", "N", "Al", "N", "Al", "N", "Al", "N", "Al", "N", "Ga", "N", "Ga", "N", "Ga", "N", "Ga", "N", "Ga", "N", "Ga", "N", "Ga", "N", "Ga", "N", "Ga", "N", "Ga", "N", "Ga", "N", "Ga", "N", "Ga", "N", "Ga", "N", "Ga", "N", "Ga", "N", "Ga", "N", "Ga", "N", "Ga", "N", "Ga", "N", "Ga", "N", "Ga", "N", "Ga", "N", "Ga", "N"], "positions_A": [[0.0, 1.782, 1.286], [0.0, 1.664, 3.379], [1.564, 0.88, 3.88], [1.681, 0.839, 0.543], [-0.0, 1.753, 6.446], [-0.0, 1.773, 8.353], [1.572, 0.89, 8.92], [1.561, 0.873, 5.794], [-1.556, 4.494, 1.21], [-1.668, 4.561, 3.104], [-0.0, 3.639, 3.927], [-0.0, 3.721, 0.556], [-1.578, 4.474, 6.457], [-1.576, 4.475, 8.335], [0.0, 3.596, 8.904], [0.0, 3.576, 6.029], [3.102, 1.781, 1.258], [3.102, 1.789, 3.208], [4.64, 0.88, 3.88], [4.523, 0.839, 0.543], [3.102, 1.793, 6.39], [3.102, 1.802, 8.282], [4.632, 0.89, 8.92], [4.643, 0.873, 5.794], [1.556, 4.494, 1.21], [1.668, 4.561, 3.104], [3.102, 3.6, 3.799], [3.102, 3.569, 0.624], [1.578, 4.474, 6.457], [1.576, 4.475, 8.335], [3.102, 3.57, 8.959], [3.102, 3.583, 5.736], [0.0, 1.782, 11.527], [0.0, 1.664, 13.62], [1.564, 0.88, 14.121], [1.681, 0.839, 10.785], [-1.556, 4.494, 11.451], [-1.668, 4.561, 13.345], [-0.0, 3.639, 14.168], [-0.0, 3.721, 10.798], [3.102, 1.781, 11.499], [3.102, 1.789, 13.449], [4.64, 0.88, 14.121], [4.523, 0.839, 10.785], [1.556, 4.494, 11.451], [1.668, 4.561, 13.345], [3.102, 3.6, 14.04], [3.102, 3.569, 10.865], [0.0, 1.791, 16.686], [-0.0, 1.791, 18.627], [1.551, 0.895, 19.309], [1.551, 0.895, 16.004], [0.0, 1.791, 21.931], [-0.0, 1.791, 23.872], [1.551, 0.895, 24.553], [1.551, 0.895, 21.249], [0.0, 1.791, 27.176], [-0.0, 1.791, 29.116], [1.551, 0.895, 29.798], [1.551, 0.895, 26.494], [-1.551, 4.477, 16.686], [-1.551, 4.477, 18.627], [-0.0, 3.582, 19.309], [-0.0, 3.582, 16.004], [-1.551, 4.477, 21.931], [-1.551, 4.477, 23.872], [-0.0, 3.582, 24.553], [-0.0, 3.582, 21.249], [-1.551, 4.477, 27.176], [-1.551, 4.477, 29.116], [-0.0, 3.582, 29.798], [-0.0, 3.582, 26.494], [3.102, 1.791, 16.686], [3.102, 1.791, 18.627], [4.653, 0.895, 19.309], [4.653, 0.895, 16.004], [3.102, 1.791, 21.931], [3.102, 1.791, 23.872], [4.653, 0.895, 24.553], [4.653, 0.895, 21.249], [3.102, 1.791, 27.176], [3.102, 1.791, 29.116], [4.653, 0.895, 29.798], [4.653, 0.895, 26.494], [1.551, 4.477, 16.686], [1.551, 4.477, 18.627], [3.102, 3.582, 19.309], [3.102, 3.582, 16.004], [1.551, 4.477, 21.931], [1.551, 4.477, 23.872], [3.102, 3.582, 24.553], [3.102, 3.582, 21.249], [1.551, 4.477, 27.176], [1.551, 4.477, 29.116], [3.102, 3.582, 29.798], [3.102, 3.582, 26.494]]}, "superlattice_after_relaxing": {"cell_A": [[6.204, 0.0, 0.0], [-3.102, 5.373, 0.0], [0.0, 0.0, 31.096]], "symbols": ["In", "N", "Al", "N", "Al", "N", "Al", "N", "Al", "N", "In", "N", "Al", "N", "Al", "N", "Al", "N", "Al", "N", "Al", "N", "Al", "N", "Al", "N", "Al", "N", "Al", "N", "Al", "N", "In", "N", "Al", "N", "Al", "N", "In", "N", "Al", "N", "Al", "N", "Al", "N", "Al", "N", "Ga", "N", "Ga", "N", "Ga", "N", "Ga", "N", "Ga", "N", "Ga", "N", "Ga", "N", "Ga", "N", "Ga", "N", "Ga", "N", "Ga", "N", "Ga", "N", "Ga", "N", "Ga", "N", "Ga", "N", "Ga", "N", "Ga", "N", "Ga", "N", "Ga", "N", "Ga", "N", "Ga", "N", "Ga", "N", "Ga", "N", "Ga", "N"], "positions_A": [[-0.0, 1.789, 1.319], [-0.0, 1.675, 3.402], [1.564, 0.891, 3.899], [1.679, 0.846, 0.584], [-0.0, 1.758, 6.451], [0.0, 1.777, 8.345], [1.573, 0.893, 8.914], [1.562, 0.879, 5.799], [-1.561, 4.506, 1.25], [-1.672, 4.572, 3.129], [-0.0, 3.651, 3.943], [-0.0, 3.736, 0.623], [-1.578, 4.479, 6.462], [-1.577, 4.479, 8.327], [0.0, 3.6, 8.897], [-0.0, 3.582, 6.034], [3.102, 1.792, 1.284], [3.102, 1.798, 3.223], [4.64, 0.891, 3.899], [4.525, 0.846, 0.584], [3.102, 1.798, 6.396], [3.102, 1.806, 8.276], [4.631, 0.893, 8.914], [4.642, 0.879, 5.799], [1.56, 4.506, 1.25], [1.671, 4.572, 3.129], [3.102, 3.608, 3.823], [3.102, 3.583, 0.665], [1.578, 4.479, 6.462], [1.577, 4.479, 8.327], [3.102, 3.574, 8.953], [3.102, 3.588, 5.743], [-0.0, 1.785, 11.504], [0.0, 1.664, 13.585], [1.566, 0.878, 14.079], [1.681, 0.841, 10.766], [-1.555, 4.496, 11.432], [-1.668, 4.558, 13.314], [0.0, 3.638, 14.142], [0.0, 3.724, 10.778], [3.102, 1.783, 11.478], [3.102, 1.788, 13.411], [4.638, 0.879, 14.079], [4.523, 0.841, 10.766], [1.555, 4.496, 11.432], [1.668, 4.558, 13.314], [3.102, 3.597, 14.004], [3.102, 3.571, 10.845], [-0.0, 1.733, 16.693], [-0.0, 1.759, 18.639], [1.555, 0.887, 19.319], [1.567, 0.865, 15.973], [0.0, 1.786, 21.925], [0.0, 1.79, 23.869], [1.548, 0.893, 24.548], [1.554, 0.89, 21.259], [0.0, 1.797, 27.177], [-0.0, 1.804, 29.132], [1.571, 0.9, 29.758], [1.547, 0.9, 26.491], [-1.584, 4.471, 16.727], [-1.567, 4.469, 18.66], [-0.0, 3.563, 19.286], [0.0, 3.568, 16.225], [-1.546, 4.469, 21.925], [-1.548, 4.476, 23.869], [0.0, 3.579, 24.548], [0.0, 3.572, 21.239], [-1.555, 4.478, 27.156], [-1.559, 4.48, 29.095], [-0.0, 3.611, 29.78], [0.0, 3.583, 26.491], [3.102, 1.785, 16.662], [3.102, 1.783, 18.617], [4.649, 0.887, 19.319], [4.637, 0.865, 15.973], [3.102, 1.781, 21.942], [3.102, 1.786, 23.881], [4.656, 0.893, 24.548], [4.65, 0.89, 21.259], [3.102, 1.801, 27.145], [3.102, 1.812, 29.077], [4.633, 0.9, 29.758], [4.658, 0.9, 26.491], [1.584, 4.471, 16.727], [1.567, 4.469, 18.66], [3.102, 3.561, 19.335], [3.102, 3.574, 15.926], [1.546, 4.469, 21.925], [1.548, 4.476, 23.869], [3.102, 3.583, 24.536], [3.102, 3.57, 21.27], [1.555, 4.478, 27.156], [1.559, 4.48, 29.095], [3.102, 3.586, 29.793], [3.102, 3.589, 26.474]]}, "run_times": ["r²SCAN+rVV10 relaxation of a strained layer in VASP, 2 runs (4 to 32 atoms): 96 to 1,829 s each on 16 vCPUs (AMD EPYC).", "r²SCAN and HSE06 levels of a strained layer in VASP, 2 runs (4 to 32 atoms): 417 to 829 s each on 16 vCPUs (AMD EPYC).", "r²SCAN levels of a strained layer, without and with spin–orbit coupling, in VASP, 2 runs (4 to 32 atoms): 74 to 516 s each on 16 vCPUs (AMD EPYC).", "r²SCAN relaxation of the superlattice in VASP, 2 runs (96 atoms): 1,622 to 2,252 s each on 60 vCPUs (AMD EPYC, Intel Xeon)."]}